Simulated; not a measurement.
{"film": "amorphous InGaZnO₄", "defect": "an oxygen vacancy", "method": "Plane-wave PAW DFT in VASP 6.6.1, with the potentials In_d, Ga_d_GW, Zn, O and H, at 450 eV, in a periodic amorphous cell of about 72 metal atoms, made self-consistent at the one k-point (¼, ¼, ¼). Each run begins with a rough one in PBEsol, which in a charged cell gives a BRMIX warning, as it starts from neutral atoms. Every run is a single point at a structure that r²SCAN relaxed in our DFT code, in a cell that a learned potential had quenched. A defect's structure is a minimum from a search about one site. It needn't be the lowest there, nor its charge the stable one. The cell has one defect for about 100 O, and a uniform background cancels any charge. Its O are matched to the perfect film's by the least movement, which also names any vacant site, and a distance from the defect is from the nearest of that site and its H. r²SCAN and LAK are meta-GGAs, and HSE06 is a screened hybrid. A shift is a core electron's binding energy, as XPS sees it, less its element's mean in the perfect cell. An initial-state shift has no hole, and is that of the depth of r²SCAN's 1s level, for the metals too. A shift with the hole comes from the cost in total energy of taking an electron from one atom's O 1s, In 3d, Ga 2p or Zn 2p shell and out of the cell, while the valence electrons relax, without spin, and the atoms and the other core electrons are held. That cost less the 1s level's depth is set against its mean over eight O, or two atoms of that metal, drawn at random from the perfect cell, and the difference is added to the initial-state shift. A defect's cell is aligned with the perfect one on the levels of the half of the atoms that lie furthest from the defect. The atoms described are any hydroxyl's O, the nearest metal to any H on metal and, where electrons are trapped, the nearby metal or pair of metals whose spheres gain most s electrons in r²SCAN. Beside an H, those must also match the metals that hold the electrons in our DFT code. If that leaves no O or no metal, the most changed one is added, which is that within 4 Å whose 1s level the defect moves most, up or down. In, Ga and Zn count as bonded to O within 2.65, 2.35 and 2.5 Å, and to H within 2.45, 2.2 and 2.25, and H to O within 1.3.", "film's_making": "The film is modelled by 8 cubic, periodic and stoichiometric cells of 168 atoms, with no surface and no hydrogen of their own. A learned potential cooled each from a melt, at 10 K/ps from 1,900 to 700 K, at no pressure. r²SCAN relaxed the cells to zero pressure, though a cube keeps a shear stress of about 1 GPa, and aged them: it put a vacancy (neutral, and +2) or a proton at each O, or a hydride beside each metal atom, relaxed, undid that and relaxed again, and kept any form that was over 0.04 eV lower with no O–O or metal–metal bond. A wider search can still find lower ones. A sputtered or ALD film isn't made so, and its structure may differ.", "known_errors": "An initial-state shift can have the wrong sign beside a defect: in our first 450 or so defects, r²SCAN's hole added 0.4 to 1.0 eV at a hydroxyl, and took 0.3 to 1.0 eV from a metal with trapped electrons, 0.2 ± 0.1 from a hydride's metal and 0.1 ± 0.2 from an O beside a vacancy. Beside a charged defect that was alone, with no free carriers, the shifts would be roughly 0.2 eV higher for each positive charge and lower for each negative one, which can be 100% of them, and that isn't added. The few drawn atoms leave the zero of the shifts with a hole unsure by about 0.04 eV, or 8% of a shift of 0.5 eV. In five defects' cells, a cutoff of 600 eV or four k-points moved r²SCAN's shifts by at most 0.01 eV, or 2% of their mean size. Between gases, such shifts were within about 5% of those of PySCF with all electrons, though each metal had only two or three gases. No larger cell was tried, and no second code has repeated a film.", "lab_check": "Against hydroxyls' measured O 1s shifts in eight crystalline hydroxides and oxyhydroxides, r²SCAN's were 14% (0.16 eV) off on average, mostly too small, which passes our bar of 25%. LAK's and HSE06's were 12% off. In amorphous InGaZnO₄, ZnGa₂O₄ and ZnAl₂O₄, seven separations of O 1s from a metal's line, less the same in that metal's own oxide, were 92% (0.23 eV) off in r²SCAN, which misses that bar, though the sources themselves scatter by 0.1 to 0.3 eV. The shifts of metal–metal bonds in GaSe and InSe had the right sign and were 33% too small, but are too few for a test. No shift at a vacancy or a hydride was checked.", "series": "XPS shifts: oxygen vacancies in amorphous InGaZnO₄", "cell": {"name": "cell 8, site 160", "atoms_with_no_defect": "In24 Ga24 Zn24 O96", "side_Å": 12.92, "film's_density_g/cm³": 5.84}, "charge": "+2", "metals_about_the_vacant_site_in_the_perfect_film": "Ga2Zn", "atoms_within_4_Å_of_the_defect_or_described_below,_by_their_numbers_in_this_cell,_xyz_in_Å": "the vacant site: 0.00 0.00 0.00; Ga 36: 0.11 0.55 -1.52; Zn 60: -1.01 0.18 1.65; O 86: -1.35 -0.52 -1.38; O 127: 1.88 -0.08 -1.51; O 130: 0.63 1.48 1.81; O 135: 0.19 2.29 -0.94; Zn 68: -0.83 -2.27 -0.59; O 89: -1.61 -1.70 1.11; O 144: 1.03 -2.47 -0.13; Ga 45: 2.44 -1.26 -0.19; Zn 58: 1.42 2.73 0.54; O 141: 2.79 -0.41 1.37; O 131: -2.89 0.65 1.23; O 120: 0.10 0.89 -3.32; Zn 67: -3.43 -1.06 0.43; O 77: -0.57 0.30 3.56; In 9: 1.83 0.47 3.26; Ga 46: -2.89 -0.11 -2.46; Zn 48: -3.38 1.97 -0.02", "about_this_form": ["The film doesn't go back once this defect is undone, so its changes include a lasting rearrangement."], "atoms": [{"line": "O 1s of atom 127", "is": "the most changed O within 4 Å", "neighbours_(and_how_many_O_each_metal_has)": "Ga at 1.86 Å (4 O), Ga at 1.88 Å (4 O), In at 2.20 Å (5 O)", "from_the_defect_Å": 2.41, "in_the_perfect_film": "Ga at 1.79 Å (4 O), In at 2.02 Å (5 O)", "moved_from_there_Å": 0.81, "initial-state_shift_in_r²SCAN_eV": 0.41, "of_which_the_change_from_the_perfect_film_eV": 1.45, "shift_with_the_hole_eV": {"r²SCAN": 0.47, "LAK": 0.52, "HSE06": 0.5}}, {"line": "Ga 2p of atom 45", "is": "the most changed metal within 4 Å", "neighbours": "O at 1.80, 1.86, 1.86 and 1.92 Å; nearest metal Ga at 2.72 Å", "from_the_defect_Å": 2.75, "in_the_perfect_film": "O at 1.79, 1.84, 1.86 and 1.90 Å; nearest metal Zn at 3.03 Å", "moved_from_there_Å": 0.85, "initial-state_shift_in_r²SCAN_eV": 0.18, "of_which_the_change_from_the_perfect_film_eV": 0.73, "shift_with_the_hole_eV": {"r²SCAN": 0.24, "LAK": 0.19, "HSE06": 0.27}}], "other_atoms_within_4_Å": {"columns": "the atom (and its neighbours), its distance from the defect in Å, its initial-state shift in r²SCAN, and the change in that from the perfect film, in eV", "rows": ["Ga 36 (4 O) 1.62 0.23 0.40", "Zn 60 (4 O) 1.94 0.67 0.46", "O 86 (Ga2Zn) 2.00 0.57 1.17", "O 130 (InZn3) 2.42 0.18 0.50", "O 135 (Ga2Zn) 2.48 0.29 0.22", "Zn 68 (4 O) 2.49 0.03 0.54", "O 89 (GaZn3) 2.59 0.58 0.15", "O 144 (Ga2Zn) 2.68 0.11 0.25", "Zn 58 (4 O) 3.13 -0.20 -0.15", "O 141 (InGa2) 3.13 0.00 0.24", "O 131 (Zn4) 3.21 0.30 0.16", "O 120 (In2Ga) 3.44 -0.11 0.24", "Zn 67 (4 O) 3.62 0.23 0.07", "O 77 (InGaZn2) 3.62 -0.07 -0.58", "In 9 (6 O) 3.77 0.23 0.34", "Ga 46 (4 O) 3.80 0.21 0.23", "Zn 48 (4 O) 3.91 0.02 0.15"]}, "initial-state_shifts_in_r²SCAN_of_the_cell's_95_O": {"mean_change_from_the_perfect_film_of_the_10_within_4_Å_eV": 0.38, "greatest_eV": {"here": 0.95, "at_the_same_sites_in_the_perfect_film": 0.99}, "number_over_+0.8_eV": {"here": 1, "at_the_same_sites_in_the_perfect_film": 1}}, "rough_addition_to_the_shifts_beside_the_defect_if_it_were_alone,_with_no_background_or_free_carriers,_as_a_point_charge_in_the_film's_calculated_static_permittivity_eV": 0.39, "mean_seconds_for_one_hole_on_16_vCPUs,_with_the_last_two_starting_from_r²SCAN's_orbitals": {"the start in PBEsol": 308, "r²SCAN": 558, "LAK": 638, "HSE06": 3426}, "run_times": ["r²SCAN ground state, with core levels and field gradients, in VASP, 2 runs (167 to 168 atoms): 453 to 492 s each on 16 vCPUs (AMD EPYC, Intel Xeon).", "single points with a core hole in r²SCAN, then LAK, then HSE06, in VASP, 2 runs (167 atoms): 4,685 to 5,179 s each on 16 vCPUs (AMD EPYC).", "LAK ground state, with core levels and field gradients, in VASP (167 atoms): 880 s on 16 vCPUs (Intel Xeon).", "HSE06 ground state, with core levels and field gradients, in VASP (167 atoms): 3,185 s on 16 vCPUs (Intel Xeon)."]}